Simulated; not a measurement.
{"formula": "Tl3AgCr4O14", "space_group": "C2/c", "property": "effective masses", "method": {"name": "r²SCAN without spin–orbit coupling or phonons, as the bare bands' conductivity masses, averaged over each edge's carriers at 300 K", "program": "The DFT code and BoltzTraP2 26.3.1"}, "notes": ["A carrier's mass is the harmonic mean over directions.", "The distance to the next band is the least at one k-point, among the states within 0.1 eV of the edge.", "A density-of-states mass gives the effective density of states at 300 K, and can lie under the conductivity mass where a band isn't parabolic.", "Spin–orbit coupling on its heavy atoms can change the masses markedly.", "Coordinates of k are in the reciprocal axes of the conventional cell.", "The remaining notes are on the crystal's structure and ground state.", "The gap in r²SCAN is typically 20 to 30% too narrow, by our tests."], "caution": "Some of these results are doubtful; see the notes after them.", "values": {"electron_mass_mₑ": 9.8, "electron_masses_by_direction_mₑ": {"at 2° from a": 4.6, "along b": 17, "at 2° from the normal to the ab plane": 32}, "electron_density_of_states_mass_mₑ": 9.2, "effective_density_of_conduction_states_at_300_K_per_cm3": 7e+20, "conduction_bottom_at": "zone-boundary point k = (0.5, 0.5, 0)", "distance_to_the_next_conduction_band_eV": 0.0, "hole_mass_mₑ": 14, "hole_masses_by_direction_mₑ": {"at 14° from the normal to the bc plane": 11, "along b": 12, "at 14° from c": 33}, "hole_density_of_states_mass_mₑ": 12, "effective_density_of_valence_states_at_300_K_per_cm3": 1e+21, "valence_top_at": "near k = (0, 0.75, 0)", "distance_to_the_next_valence_band_eV": 0.0}, "structure": {"cell": {"a": 10.281, "b": 10.426, "c": 13.505, "beta": 106.71}, "sites": [["Tl", "4e", 0, 0.0362, 0.25], ["Tl", "8f", 0.0674, 0.3167, 0.0041], ["Ag", "4e", 0, 0.4398, 0.25], ["Cr", "8f", 0.201, 0.0708, 0.5471], ["Cr", "8f", 0.206, 0.26, 0.7453], ["O", "8f", 0.1297, 0.2561, 0.2183], ["O", "8f", 0.1333, 0.437, 0.414], ["O", "8f", 0.1406, 0.0718, 0.0368], ["O", "8f", 0.142, 0.1561, 0.6395], ["O", "8f", 0.1506, 0.1435, 0.4383], ["O", "8f", 0.1491, 0.2134, 0.8386], ["O", "8f", 0.1615, 0.4064, 0.7128]], "relaxed_in": "r²SCAN", "starting_structure": "a calculated one from the Materials Project"}, "ground_state": {"method": "r²SCAN", "program": "dft", "energy_above_hull_meV_per_atom": 0, "magnetic_order": "none"}, "notes_on_the_results": {"notes": ["The valence band comes within 0.02 eV of its top at the zone-boundary point k = (0.5, 0.5, 0) too."], "on_the_method": {"known_error": "We have no test on bands as narrow as its electrons' and holes', whose masses depend strongly on the functional, and whose real carriers often hop as small polarons."}}, "run_times": {"this_property": ["r²SCAN single point with band energies, 5 runs (44 atoms, 18 k-points): from 15 s (bands at 1 k-point) to 3.3 min (bands at 320 k-points) on 16 vCPUs (Intel Xeon), summing to 8.8 min.", "BoltzTraP2, band interpolation and Boltzmann transport (44 atoms, 17 bands, 172 irreducible k-points): 3 s on 4 vCPUs (AMD EPYC).", "Together these used 2.3 vCPU-hours."]}}